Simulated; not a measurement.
{"subject": "A step of wet etching: the Si–O bond of Si(OSi(OH)₃)F₂–OSi(OH)₃, attacked in water by HF₂⁻, with 3 further water molecules", "context": "The cluster is a free molecule that stands for one site of SiO₂, with no lattice to hold it. The etchant is met in buffered and dilute HF. Clusters and etchants are crossed systematically, so this needn't be a workable etch, and one step's rate isn't a film's etch rate.", "cluster_smiles": "O[Si](O)(O)O[Si:1](F)(F)[O:2][Si](O)(O)O", "etchant_smiles": "[F-:3].F", "numbered_atoms": "1 is the centre, 2 leaves it, and 3 or an atom like it attacks. Protons on N, O, S and halogens are free to move, so the names are of the starting forms.", "total_charge": -1, "method": {"search": "A learned potential (OrbMol-v2), with a correction for the solvent that we fitted to DFT, searched at random for the complexes, intermediates and saddles, with protons passing directly or by way of the other molecules. It kept only paths on which the named etchant breaks the named bond, though a water may bind the centre too, and which leave the cluster's other bonds whole. So an attack by another of the molecules, on another bond or on a capping group may be faster. Most of that search ran on a quicker network that we taught to copy the potential, which then refined the lowest. All structures are closed shells, so no path by way of radicals, or of the solid's own electrons and holes, was searched.", "structures_and_vibrations": "B3LYP-D4 in PySCF, in a C-PCM continuum of water with SMD's radii (but at least 2 Å for metals), then converged the lowest candidates, followed each saddle downhill to both its ends by relaxations in short steps, and gave the vibrations, by differences of its forces. Its basis is def2-SVP on H to F, and def2-TZVP on heavier atoms without the main groups' f functions, with diffuse functions on N, chalcogens and halogens. Every structure, vibration and energy here is from DFT or beyond. ", "energies": "Final energies are single points by PySCF, in the def2-TZVPD basis with density fitting, in SMD's continuum of water at 25 °C, with SMD18's radii for Br and I and at least 2 Å for each metal. Elements past Kr have def2's scalar-relativistic core potentials, and there is no other relativity, no spin–orbit coupling and no counterpoise correction. The second continuum is C-PCM, with 1.2 times the van der Waals radii (1.32 Å for H, and at least 2.4 Å for metals) and no surface tensions. The values in a vacuum are on the same structures. There most ions with two or more negative charges don't bind their last electrons, which only the basis holds in. CCSD(T) is a composite estimate of its basis limit in a vacuum, with ωB97M-V's solvation energy added: Hartree–Fock in quadruple zeta, MP2's correlation extrapolated from triple and quadruple zeta (both by PySCF), and Psi4's DLPNO-CCSD(T) less its local MP2 in triple zeta, with its normal cut-offs, but for a tight one on pairs and looser ones on triples. The bases are jun-cc-pV(n+d)Z for H, B to F and Al to Cl, cc-pwCVnZ for the d block, and aug-cc-pwCVnZ less its highest diffuse shell for the heavier p block, with core potentials from Cu on. The d block's outer cores and the heavier p block's d shells are correlated, and other cores are frozen. On 14 small reactions of ours, the local approximation was 0.014 eV (0.6% of their mean size) from canonical CCSD(T) on average, and at most 0.04 eV (3%), and bound every complex a little too weakly.", "charges_and_bond_orders": "Charges, Wiberg's bond orders (both in intrinsic atomic orbitals) and frontier levels are ωB97M-V's in SMD. Atoms are numbered by their lines in that point's own structure, and angles are in degrees.", "free_energies": "A free energy adds to each method's energy the zero-point and thermal terms of a rigid rotor and harmonic oscillator, with Grimme's free-rotor entropy for soft modes, at 1 mol/L. Each state is the lowest arrangement that was found for it, with no symmetry number or entropy of conformers, so values are for one bond. Changes of conformer and of hydrogen bonds, the moves of protons away from an intermediate's centre or within the reactants' and products' complexes, and a metal's uptake of water are all taken to be fast.", "barriers_and_rates": "The barrier is the largest rise in free energy along the path, from the separate reactants, their complex, or any intermediate that is reached before that rise's top. B3LYP-D4, with estimated thermal terms, judges which minima off the path are so reached. But where such a minimum seemed deep enough to raise the barrier, and its way in lay within about 30 kJ/mol of that top, ωB97M-V at 25 °C settles it for all methods. Every method's barrier is along the path that is lowest by ωB97M-V, which needn't be its own lowest. Rates are Eyring's, with no tunnelling or recrossing. The continuum is that of pure water at 25 °C at every temperature, which is a rough stand-in for a hot or concentrated bath, and its own entropy is counted in the energy. Bringing molecules together costs a gas's entropy here, so a barrier from the separate reactants probably grows too fast with temperature, by roughly 15 kJ/mol in 100 K, and these rates give no reliable activation energy."}, "known_errors": "These calculations missed their check against measurements, in every method. On 31 measured rates of molecules in water, ωB97M-V's barriers are 13 kJ/mol (17%) off on average, which is over a hundredfold in rate. It orders 49 of 53 clearly different pairs of molecules' rates rightly, but its differences are about as far off as the measured ones are large. Against 19 etch rates of Si, Ge and their compounds, each taken as one site's barrier, it's 27 kJ/mol (30%) off, and orders only 16 of 21 clear pairs rightly, so it doesn't predict selectivities. Its 22 activation energies are 30 kJ/mol (51%) too low on average. No molecule tested an oxidation, fluoride's attack on Si, or any bond of Si or Ge but Si–O, and nothing tested HfO₂, ZrO₂, a low-k film or any III–V compound but AlN. For Si–O bonds, ωB97M-V's barriers are 13 kJ/mol (19%) too high on average for four methylsiloxanes with H₃O⁺ and OH⁻, but 30 (30%) too low against six etch rates of silica. In our own tests, three new searches in place of the one, with an earlier and less thorough way of following them up, moved 102 barriers by 4 kJ/mol (6%) on average, 13 of them by over 10, and by at most 26. Converging and vibrating the structures again in a triple-zeta basis on every atom moved 21 smaller cases' barriers by 1.2 kJ/mol (1.4%) on average, and by at most 4. The forces leave out the grid's response. Adding it, on a finer grid, moved 34 structures' free energies by 0.3 kJ/mol on average (0.4% of a typical barrier), and by at most 3.", "separate_reactants": {"about": "The zero of every level is the cluster alone at 1 mol/L, and the etchant together with its waters at 1 mol/L, each in the continuum. The etchant's waters are arranged as in a further search, for forms with fewer hydrogen bonds, whose softer vibrations lower the free energy. ", "cluster": {"centre": "Si6", "centre's_charge": 2.1, "centre's_neighbours": [{"atoms": "Si6–O9", "group": "O(Si), which leaves", "length_ang": 1.601, "bond_order": 0.76, "charge": -1.02, "hydrogen_bonds_accepted": 0}, {"atoms": "Si6–O5", "group": "O(Si)", "length_ang": 1.601, "bond_order": 0.76, "charge": -1.02, "hydrogen_bonds_accepted": 0, "angle_from_the_leaving_atom": 112}, {"atoms": "Si6–F7", "group": "F", "length_ang": 1.59, "bond_order": 0.66, "charge": -0.57, "hydrogen_bonds_accepted": 0, "angle_from_the_leaving_atom": 110}, {"atoms": "Si6–F8", "group": "F", "length_ang": 1.59, "bond_order": 0.66, "charge": -0.57, "hydrogen_bonds_accepted": 0, "angle_from_the_leaving_atom": 110}], "highest_filled_eV": -11.694, "lowest_empty_eV": 0.412}, "etchant_with_its_waters": {"molecules": "HF₂⁻ + 3 H₂O", "highest_filled_eV": -11.33, "imaginary_modes_counted_as_real_per_cm": ["52i"]}}, "mechanism": "associative: the centre takes a new group, and the bond breaks afterwards", "lowest_path_found": [{"point": "the reactants' complex", "molecules": "Si₃H₆O₈F₂ + HF₂⁻ + 3 H₂O", "free_energy_at_25_C_kJ_per_mol": {"ωB97M-V": 0.7, "PBE0-D3(BJ)": -7.9, "r²SCAN-D4": -14.8, "LC-ωPBE-D3(BJ)": 5.3, "ωB97M-V in C-PCM": -3.5}, "energy_without_thermal_terms_by_ωB97M-V_kJ_per_mol": -84.3, "centre": "Si6", "centre's_charge": 2.08, "centre's_neighbours": [{"atoms": "Si6–O9", "group": "O(Si), which leaves", "length_ang": 1.596, "bond_order": 0.77, "charge": -1.02, "hydrogen_bonds_accepted": 0}, {"atoms": "Si6–O5", "group": "O(Si)", "length_ang": 1.586, "bond_order": 0.78, "charge": -1.02, "hydrogen_bonds_accepted": 0, "angle_from_the_leaving_atom": 114}, {"atoms": "Si6–F7", "group": "F", "length_ang": 1.596, "bond_order": 0.65, "charge": -0.57, "hydrogen_bonds_accepted": 0, "angle_from_the_leaving_atom": 109}, {"atoms": "Si6–F8", "group": "F", "length_ang": 1.597, "bond_order": 0.64, "charge": -0.57, "hydrogen_bonds_accepted": 0, "angle_from_the_leaving_atom": 108}]}, {"point": "saddle 1", "what": "Between the two ends of its descents, Si6–F15 forms.", "unstable_mode_per_cm": "211i", "that_mode_mostly_changes": ["Si6–F15"], "free_energy_at_25_C_kJ_per_mol": {"ωB97M-V": 28.0, "PBE0-D3(BJ)": 20.8, "r²SCAN-D4": 8.5, "LC-ωPBE-D3(BJ)": 32.4, "ωB97M-V in C-PCM": 27.3}, "energy_without_thermal_terms_by_ωB97M-V_kJ_per_mol": -64.5, "centre": "Si6", "centre's_charge": 2.04, "centre's_neighbours": [{"atoms": "Si6–O9", "group": "O(Si), which leaves", "length_ang": 1.61, "bond_order": 0.74, "charge": -1.02, "hydrogen_bonds_accepted": 0}, {"atoms": "Si6–O5", "group": "O(Si)", "length_ang": 1.609, "bond_order": 0.74, "charge": -1.02, "hydrogen_bonds_accepted": 0, "angle_from_the_leaving_atom": 120}, {"atoms": "Si6–F7", "group": "F", "length_ang": 1.637, "bond_order": 0.58, "charge": -0.61, "hydrogen_bonds_accepted": 0, "angle_from_the_leaving_atom": 99}, {"atoms": "Si6–F8", "group": "F", "length_ang": 1.603, "bond_order": 0.64, "charge": -0.58, "hydrogen_bonds_accepted": 0, "angle_from_the_leaving_atom": 117}, {"atoms": "Si6–F15", "group": "F", "length_ang": 2.298, "bond_order": 0.19, "charge": -0.65, "hydrogen_bonds_accepted": 2, "angle_from_the_leaving_atom": 83}]}, {"point": "intermediate 1", "what": "an adduct", "molecules": "Si₃H₆O₈F₃⁻ + HF + 3 H₂O", "free_energy_at_25_C_kJ_per_mol": {"ωB97M-V": -1.6, "PBE0-D3(BJ)": 0.8, "r²SCAN-D4": -8.1, "LC-ωPBE-D3(BJ)": 3.6, "ωB97M-V in C-PCM": -2.9}, "energy_without_thermal_terms_by_ωB97M-V_kJ_per_mol": -79.1, "centre": "Si6", "centre's_charge": 2.01, "centre's_neighbours": [{"atoms": "Si6–O9", "group": "O(Si), which leaves", "length_ang": 1.656, "bond_order": 0.66, "charge": -1.02, "hydrogen_bonds_accepted": 0}, {"atoms": "Si6–O5", "group": "O(Si)", "length_ang": 1.648, "bond_order": 0.68, "charge": -1.03, "hydrogen_bonds_accepted": 0, "angle_from_the_leaving_atom": 119}, {"atoms": "Si6–F7", "group": "F", "length_ang": 1.631, "bond_order": 0.61, "charge": -0.59, "hydrogen_bonds_accepted": 0, "angle_from_the_leaving_atom": 122}, {"atoms": "Si6–F8", "group": "F", "length_ang": 1.722, "bond_order": 0.48, "charge": -0.62, "hydrogen_bonds_accepted": 1, "angle_from_the_leaving_atom": 90}, {"atoms": "Si6–F14", "group": "F", "length_ang": 1.731, "bond_order": 0.48, "charge": -0.62, "hydrogen_bonds_accepted": 1, "angle_from_the_leaving_atom": 91}], "imaginary_modes_counted_as_real_per_cm": ["13i"]}, {"point": "saddle 2", "what": "Between the two ends of its descents, Si6–F14 forms and H29 moves from F14 to O18.", "unstable_mode_per_cm": "130i", "that_mode_mostly_changes": ["Si6–F14", "O18–H29", "F14–H29"], "free_energy_at_25_C_kJ_per_mol": {"ωB97M-V": 17.1, "PBE0-D3(BJ)": 29.1, "r²SCAN-D4": 10.0, "LC-ωPBE-D3(BJ)": 29.8, "ωB97M-V in C-PCM": 21.3}, "energy_without_thermal_terms_by_ωB97M-V_kJ_per_mol": -72.8, "centre": "Si6", "centre's_charge": 1.96, "centre's_neighbours": [{"atoms": "Si6–O9", "group": "O(Si), which leaves", "length_ang": 1.685, "bond_order": 0.62, "charge": -1.04, "hydrogen_bonds_accepted": 0}, {"atoms": "Si6–O5", "group": "O(Si)", "length_ang": 1.716, "bond_order": 0.58, "charge": -1.03, "hydrogen_bonds_accepted": 0, "angle_from_the_leaving_atom": 99}, {"atoms": "Si6–F7", "group": "F", "length_ang": 1.674, "bond_order": 0.55, "charge": -0.63, "hydrogen_bonds_accepted": 0, "angle_from_the_leaving_atom": 97}, {"atoms": "Si6–F8", "group": "F", "length_ang": 1.71, "bond_order": 0.49, "charge": -0.6, "hydrogen_bonds_accepted": 1, "angle_from_the_leaving_atom": 97}, {"atoms": "Si6–F14", "group": "FH", "length_ang": 2.182, "bond_order": 0.21, "charge": -0.52, "hydrogen_bonds_accepted": 0, "angle_from_the_leaving_atom": 177}, {"atoms": "Si6–F15", "group": "F", "length_ang": 1.692, "bond_order": 0.52, "charge": -0.63, "hydrogen_bonds_accepted": 0, "angle_from_the_leaving_atom": 99}], "other_changing_bonds": [{"atoms": "F14–H29", "length_ang": 1.081, "bond_order": 0.47}, {"atoms": "O18–H29", "length_ang": 1.286, "bond_order": 0.35}]}, {"point": "intermediate 2", "what": "an adduct", "molecules": "Si₃H₆O₈F₄²⁻ + H₃O⁺ + 2 H₂O", "free_energy_at_25_C_kJ_per_mol": {"ωB97M-V": -2.6, "PBE0-D3(BJ)": 9.3, "r²SCAN-D4": -12.4, "LC-ωPBE-D3(BJ)": 7.3, "ωB97M-V in C-PCM": 2.9}, "energy_without_thermal_terms_by_ωB97M-V_kJ_per_mol": -101.2, "centre": "Si6", "centre's_charge": 1.95, "centre's_neighbours": [{"atoms": "Si6–O9", "group": "O(Si), which leaves", "length_ang": 1.817, "bond_order": 0.47, "charge": -0.99, "hydrogen_bonds_accepted": 1}, {"atoms": "Si6–O5", "group": "O(Si)", "length_ang": 1.772, "bond_order": 0.52, "charge": -1.02, "hydrogen_bonds_accepted": 1, "angle_from_the_leaving_atom": 90}, {"atoms": "Si6–F7", "group": "F", "length_ang": 1.73, "bond_order": 0.47, "charge": -0.63, "hydrogen_bonds_accepted": 0, "angle_from_the_leaving_atom": 89}, {"atoms": "Si6–F8", "group": "F", "length_ang": 1.729, "bond_order": 0.48, "charge": -0.63, "hydrogen_bonds_accepted": 1, "angle_from_the_leaving_atom": 89}, {"atoms": "Si6–F14", "group": "F", "length_ang": 1.698, "bond_order": 0.52, "charge": -0.65, "hydrogen_bonds_accepted": 0, "angle_from_the_leaving_atom": 178}, {"atoms": "Si6–F15", "group": "F", "length_ang": 1.688, "bond_order": 0.51, "charge": -0.65, "hydrogen_bonds_accepted": 0, "angle_from_the_leaving_atom": 89}]}, {"point": "saddle 3", "what": "Between the two ends of its descents, H25 moves from O17 to O9.", "unstable_mode_per_cm": "584i", "that_mode_mostly_changes": ["O9–H25", "O17–H25"], "free_energy_at_25_C_kJ_per_mol": {"ωB97M-V": -4.1, "PBE0-D3(BJ)": 7.5, "r²SCAN-D4": -13.7, "LC-ωPBE-D3(BJ)": 7.6, "ωB97M-V in C-PCM": -1.0}, "energy_without_thermal_terms_by_ωB97M-V_kJ_per_mol": -98.8, "note": "By ωB97M-V, with the thermal terms, it lies under a neighbouring minimum, and so is no barrier from that side.", "centre": "Si6", "centre's_charge": 1.96, "centre's_neighbours": [{"atoms": "Si6–O9", "group": "OH(Si), which leaves", "length_ang": 1.872, "bond_order": 0.41, "charge": -0.92, "hydrogen_bonds_accepted": 0}, {"atoms": "Si6–O5", "group": "O(Si)", "length_ang": 1.723, "bond_order": 0.57, "charge": -1.03, "hydrogen_bonds_accepted": 0, "angle_from_the_leaving_atom": 90}, {"atoms": "Si6–F7", "group": "F", "length_ang": 1.716, "bond_order": 0.48, "charge": -0.63, "hydrogen_bonds_accepted": 0, "angle_from_the_leaving_atom": 88}, {"atoms": "Si6–F8", "group": "F", "length_ang": 1.719, "bond_order": 0.49, "charge": -0.64, "hydrogen_bonds_accepted": 1, "angle_from_the_leaving_atom": 87}, {"atoms": "Si6–F14", "group": "F", "length_ang": 1.685, "bond_order": 0.53, "charge": -0.64, "hydrogen_bonds_accepted": 0, "angle_from_the_leaving_atom": 177}, {"atoms": "Si6–F15", "group": "F", "length_ang": 1.714, "bond_order": 0.48, "charge": -0.62, "hydrogen_bonds_accepted": 1, "angle_from_the_leaving_atom": 88}], "other_changing_bonds": [{"atoms": "O9–H25", "length_ang": 1.208, "bond_order": 0.41}, {"atoms": "O17–H25", "length_ang": 1.213, "bond_order": 0.42}]}, {"point": "intermediate 3", "what": "an adduct", "molecules": "Si₃H₇O₈F₄⁻ + 3 H₂O", "free_energy_at_25_C_kJ_per_mol": {"ωB97M-V": -13.3, "PBE0-D3(BJ)": 1.4, "r²SCAN-D4": -18.5, "LC-ωPBE-D3(BJ)": -0.3, "ωB97M-V in C-PCM": -9.9}, "energy_without_thermal_terms_by_ωB97M-V_kJ_per_mol": -110.0, "centre": "Si6", "centre's_charge": 1.97, "centre's_neighbours": [{"atoms": "Si6–O9", "group": "OH(Si), which leaves", "length_ang": 1.952, "bond_order": 0.35, "charge": -0.85, "hydrogen_bonds_accepted": 0}, {"atoms": "Si6–O5", "group": "O(Si)", "length_ang": 1.724, "bond_order": 0.57, "charge": -1.03, "hydrogen_bonds_accepted": 0, "angle_from_the_leaving_atom": 90}, {"atoms": "Si6–F7", "group": "F", "length_ang": 1.693, "bond_order": 0.5, "charge": -0.63, "hydrogen_bonds_accepted": 0, "angle_from_the_leaving_atom": 85}, {"atoms": "Si6–F8", "group": "F", "length_ang": 1.718, "bond_order": 0.49, "charge": -0.61, "hydrogen_bonds_accepted": 1, "angle_from_the_leaving_atom": 86}, {"atoms": "Si6–F14", "group": "F", "length_ang": 1.672, "bond_order": 0.54, "charge": -0.64, "hydrogen_bonds_accepted": 0, "angle_from_the_leaving_atom": 177}, {"atoms": "Si6–F15", "group": "F", "length_ang": 1.7, "bond_order": 0.5, "charge": -0.63, "hydrogen_bonds_accepted": 1, "angle_from_the_leaving_atom": 86}]}, {"point": "saddle 4", "what": "Between the two ends of its descents, Si6–O9 breaks.", "unstable_mode_per_cm": "58i", "that_mode_mostly_changes": ["Si6–O9"], "free_energy_at_25_C_kJ_per_mol": {"ωB97M-V": 2.1, "PBE0-D3(BJ)": 12.1, "r²SCAN-D4": -3.5, "LC-ωPBE-D3(BJ)": 17.5, "ωB97M-V in C-PCM": 1.6}, "energy_without_thermal_terms_by_ωB97M-V_kJ_per_mol": -93.4, "centre": "Si6", "centre's_charge": 2.04, "centre's_neighbours": [{"atoms": "Si6–O9", "group": "OH(Si), which leaves", "length_ang": 2.948, "bond_order": 0.05, "charge": -0.92, "hydrogen_bonds_accepted": 0}, {"atoms": "Si6–O5", "group": "O(Si)", "length_ang": 1.661, "bond_order": 0.66, "charge": -1.02, "hydrogen_bonds_accepted": 0, "angle_from_the_leaving_atom": 79}, {"atoms": "Si6–F7", "group": "F", "length_ang": 1.7, "bond_order": 0.51, "charge": -0.61, "hydrogen_bonds_accepted": 1, "angle_from_the_leaving_atom": 81}, {"atoms": "Si6–F8", "group": "F", "length_ang": 1.673, "bond_order": 0.55, "charge": -0.59, "hydrogen_bonds_accepted": 1, "angle_from_the_leaving_atom": 72}, {"atoms": "Si6–F14", "group": "F", "length_ang": 1.672, "bond_order": 0.55, "charge": -0.63, "hydrogen_bonds_accepted": 0, "angle_from_the_leaving_atom": 85}, {"atoms": "Si6–F15", "group": "F", "length_ang": 1.628, "bond_order": 0.59, "charge": -0.61, "hydrogen_bonds_accepted": 0, "angle_from_the_leaving_atom": 174}]}, {"point": "the products' complex", "molecules": "Si₂H₃O₄F₄⁻ + SiH₄O₄ + 3 H₂O", "free_energy_at_25_C_kJ_per_mol": {"ωB97M-V": -19.3, "PBE0-D3(BJ)": -17.1, "r²SCAN-D4": -27.0, "LC-ωPBE-D3(BJ)": -8.1, "ωB97M-V in C-PCM": -22.8}, "energy_without_thermal_terms_by_ωB97M-V_kJ_per_mol": -110.1, "centre": "Si6", "centre's_charge": 2.05, "centre's_neighbours": [{"atoms": "Si6–O9", "group": "OH(Si), which leaves", "length_ang": 3.811, "bond_order": 0, "charge": -0.9, "hydrogen_bonds_accepted": 1}, {"atoms": "Si6–O5", "group": "O(Si)", "length_ang": 1.641, "bond_order": 0.69, "charge": -1.03, "hydrogen_bonds_accepted": 0}, {"atoms": "Si6–F7", "group": "F", "length_ang": 1.705, "bond_order": 0.51, "charge": -0.63, "hydrogen_bonds_accepted": 1}, {"atoms": "Si6–F8", "group": "F", "length_ang": 1.63, "bond_order": 0.6, "charge": -0.6, "hydrogen_bonds_accepted": 0}, {"atoms": "Si6–F14", "group": "F", "length_ang": 1.714, "bond_order": 0.49, "charge": -0.61, "hydrogen_bonds_accepted": 1}, {"atoms": "Si6–F15", "group": "F", "length_ang": 1.631, "bond_order": 0.6, "charge": -0.6, "hydrogen_bonds_accepted": 0}]}], "barrier": {"at_25_C_kJ_per_mol": {"ωB97M-V": 28.0, "PBE0-D3(BJ)": 37.0, "r²SCAN-D4": 24.8, "LC-ωPBE-D3(BJ)": 32.4, "ωB97M-V in C-PCM": 30.8}, "range_over_the_methods_kJ_per_mol": 12.2, "that_range_as_percent_of_ωB97M-V's_barrier": 44, "by_ωB97M-V_it_runs": "from the separate reactants to saddle 1", "its_parts_by_ωB97M-V_kJ_per_mol": {"energy_in_a_vacuum": -113.6, "the_continuum": 49.1, "zero_point_energy": 18.6, "thermal_enthalpy": -12.1, "minus_T_times_entropy": 86.1}, "the_same_rise_by_the_structures'_B3LYP-D4_kJ_per_mol": 12.5}, "rates": [{"celsius": 25, "barrier_by_ωB97M-V_kJ_per_mol": 28.0, "log10_of_the_rate_per_second_with_1_mol_per_L_of_etchant": {"ωB97M-V": 7.9, "PBE0-D3(BJ)": 6.3, "r²SCAN-D4": 8.4, "LC-ωPBE-D3(BJ)": 7.1, "ωB97M-V in C-PCM": 7.4}, "log10_of_the_dilute_rate_constant_from_the_separate_reactants_by_ωB97M-V_L_per_mol_s": 7.9}, {"celsius": 80, "barrier_by_ωB97M-V_kJ_per_mol": 42.9, "log10_of_the_rate_per_second_with_1_mol_per_L_of_etchant": {"ωB97M-V": 6.5, "PBE0-D3(BJ)": 6.4, "r²SCAN-D4": 9.1, "LC-ωPBE-D3(BJ)": 5.9, "ωB97M-V in C-PCM": 6.6}}], "another_path": {"mechanism": "associative: the centre takes a new group, and the bond breaks afterwards", "points": ["the reactants' complex", "saddle 1", "intermediate 1", {"point": "saddle 5", "what": "Between the two ends of its descents, H25 moves from O16 to O9.", "unstable_mode_per_cm": "515i", "that_mode_mostly_changes": ["O16–H25", "O9–H25"], "free_energy_at_25_C_kJ_per_mol": {"ωB97M-V": 25.8, "PBE0-D3(BJ)": 21.4, "r²SCAN-D4": 6.0, "LC-ωPBE-D3(BJ)": 29.6, "ωB97M-V in C-PCM": 25.6}, "energy_without_thermal_terms_by_ωB97M-V_kJ_per_mol": -60.5, "centre": "Si6", "centre's_charge": 2.03, "centre's_neighbours": [{"atoms": "Si6–O9", "group": "OH(Si), which leaves", "length_ang": 1.839, "bond_order": 0.45, "charge": -0.91, "hydrogen_bonds_accepted": 0}, {"atoms": "Si6–O5", "group": "O(Si)", "length_ang": 1.623, "bond_order": 0.71, "charge": -1.03, "hydrogen_bonds_accepted": 0, "angle_from_the_leaving_atom": 92}, {"atoms": "Si6–F7", "group": "F", "length_ang": 1.623, "bond_order": 0.61, "charge": -0.59, "hydrogen_bonds_accepted": 0, "angle_from_the_leaving_atom": 88}, {"atoms": "Si6–F8", "group": "F", "length_ang": 1.697, "bond_order": 0.52, "charge": -0.61, "hydrogen_bonds_accepted": 1, "angle_from_the_leaving_atom": 175}, {"atoms": "Si6–F14", "group": "F", "length_ang": 1.626, "bond_order": 0.6, "charge": -0.58, "hydrogen_bonds_accepted": 0, "angle_from_the_leaving_atom": 88}], "other_changing_bonds": [{"atoms": "O9–H25", "length_ang": 1.179, "bond_order": 0.44}, {"atoms": "O16–H25", "length_ang": 1.242, "bond_order": 0.39}]}, {"point": "intermediate 4", "what": "an adduct", "molecules": "Si₃H₇O₈F₃ + F⁻ + 3 H₂O", "free_energy_at_25_C_kJ_per_mol": {"ωB97M-V": 24.0, "PBE0-D3(BJ)": 21.8, "r²SCAN-D4": 7.8, "LC-ωPBE-D3(BJ)": 29.7, "ωB97M-V in C-PCM": 20.9}, "energy_without_thermal_terms_by_ωB97M-V_kJ_per_mol": -66.9, "centre": "Si6", "centre's_charge": 2.04, "centre's_neighbours": [{"atoms": "Si6–O9", "group": "OH(Si), which leaves", "length_ang": 1.886, "bond_order": 0.41, "charge": -0.87, "hydrogen_bonds_accepted": 0}, {"atoms": "Si6–O5", "group": "O(Si)", "length_ang": 1.614, "bond_order": 0.72, "charge": -1.03, "hydrogen_bonds_accepted": 0, "angle_from_the_leaving_atom": 91}, {"atoms": "Si6–F7", "group": "F", "length_ang": 1.618, "bond_order": 0.61, "charge": -0.59, "hydrogen_bonds_accepted": 0, "angle_from_the_leaving_atom": 86}, {"atoms": "Si6–F8", "group": "F", "length_ang": 1.682, "bond_order": 0.54, "charge": -0.61, "hydrogen_bonds_accepted": 1, "angle_from_the_leaving_atom": 175}, {"atoms": "Si6–F14", "group": "F", "length_ang": 1.623, "bond_order": 0.6, "charge": -0.58, "hydrogen_bonds_accepted": 0, "angle_from_the_leaving_atom": 86}]}, {"point": "held point 1", "what": "No lower saddle was found for this part, in which Si6–O9 breaks. In its place this is the structure relaxed with Si6–O9 held apart, from which DFT falls to the bonded side when it's let go.", "force_left_on_that_bond_eV_per_ang": 0.07, "free_energy_at_25_C_kJ_per_mol": {"ωB97M-V": 27.5, "PBE0-D3(BJ)": 23.9, "r²SCAN-D4": 13.7, "LC-ωPBE-D3(BJ)": 35.5, "ωB97M-V in C-PCM": 27.1}, "energy_without_thermal_terms_by_ωB97M-V_kJ_per_mol": -54.7, "centre": "Si6", "centre's_charge": 2.14, "centre's_neighbours": [{"atoms": "Si6–O9", "group": "OH(Si), which leaves", "length_ang": 3.368, "bond_order": 0, "charge": -0.94, "hydrogen_bonds_accepted": 0}, {"atoms": "Si6–O5", "group": "O(Si)", "length_ang": 1.569, "bond_order": 0.81, "charge": -1.02, "hydrogen_bonds_accepted": 0, "angle_from_the_leaving_atom": 76}, {"atoms": "Si6–F7", "group": "F", "length_ang": 1.584, "bond_order": 0.66, "charge": -0.56, "hydrogen_bonds_accepted": 0, "angle_from_the_leaving_atom": 69}, {"atoms": "Si6–F8", "group": "F", "length_ang": 1.594, "bond_order": 0.65, "charge": -0.56, "hydrogen_bonds_accepted": 0, "angle_from_the_leaving_atom": 172}, {"atoms": "Si6–F14", "group": "F", "length_ang": 1.583, "bond_order": 0.66, "charge": -0.56, "hydrogen_bonds_accepted": 0, "angle_from_the_leaving_atom": 73}]}, "the products' complex"], "barrier_at_25_C_kJ_per_mol": {"ωB97M-V": 29.1, "PBE0-D3(BJ)": 31.7, "r²SCAN-D4": 28.5, "LC-ωPBE-D3(BJ)": 35.5, "ωB97M-V in C-PCM": 30.8}}, "net_reaction": {"about": "That bond's reaction with the neutral reagent, between separate molecules in the continuum with no explicit water, each at 1 mol/L but for water, which is pure. Against eight measured equilibria, ωB97M-V's net reactions are 28 kJ/mol (109%) too favourable for the four in which HF replaces a borate's OH, and 6 (47%) off on average for the rest. Against the NBS tables (Wagman et al., J. Phys. Chem. Ref. Data 11, Suppl. 2, 1982), ωB97M-V in SMD hydrates a lone HF 14 kJ/mol (43%) too weakly, and a water 4 kJ/mol (16%) too strongly, which by itself makes the side with HF too high.", "smiles": "F + O[Si](O)(O)O[Si](F)(F)O[Si](O)(O)O >> O[Si](O)(O)O + O[Si](O)(O)O[Si](F)(F)F", "free_energy_at_25_C_kJ_per_mol": {"ωB97M-V": -17.3, "PBE0-D3(BJ)": -13.8, "r²SCAN-D4": -18.5, "LC-ωPBE-D3(BJ)": -13.8, "CCSD(T)": -19.0, "ωB97M-V in C-PCM": -12.8}, "energy_without_thermal_terms_by_ωB97M-V_kJ_per_mol": 5.7}, "other_saddles_or_held_points": {"about": "These are the structures' own B3LYP-D4 energies, with no thermal terms, above the reactants' complex. None is on the paths above.", "list": [{"between": ["intermediate 1", "an adduct"], "is_a_saddle": true, "energy_kJ_per_mol": 40.7, "changing_bonds_ang": ["Si–O 2.83"]}, {"between": ["an adduct", "an adduct"], "is_a_saddle": true, "energy_kJ_per_mol": 44.8, "changing_bonds_ang": ["O–H 1.21", "O–H 1.20"]}, {"between": ["the products' complex", "intermediate 1"], "is_a_saddle": true, "energy_kJ_per_mol": 51.6, "changing_bonds_ang": ["Si–O 2.27", "O–H 1.04", "F–H 1.41"]}, {"between": ["the products' complex", "an adduct"], "is_a_saddle": true, "energy_kJ_per_mol": 52.5, "changing_bonds_ang": ["Si–O 2.44"]}, {"between": ["intermediate 3", "intermediate 1"], "is_a_saddle": true, "energy_kJ_per_mol": 63.8, "changing_bonds_ang": ["Si–F 2.05", "O–H 1.70", "F–H 1.12", "O–H 1.24"]}]}, "starts_in_the_search": 9472, "series": ["SiF–OSi(OH)₃, with F or OSi(OH)₃ on the centre, in which what changes is the number of OSi(OH)₃ groups on the centre", "Si(OSi(OH)₃)F₂–OSi(OH)₃ with each etchant"], "structures_ang": {"the separate cluster": ["O 1.713 0.472 -1.101", "Si 1.113 -1.050 -1.249", "O 2.067 -2.066 -2.074", "O -0.314 -1.092 -2.022", "O 0.940 -1.526 0.313", "Si 0.172 -1.284 1.698", "F -0.730 -2.546 2.050", "F 1.230 -1.191 2.881", "O -0.737 0.033 1.668", "Si -1.156 1.377 0.821", "O -2.109 2.353 1.693", "O 0.155 2.267 0.473", "O -1.874 0.751 -0.518", "H 1.961 0.957 -1.905", "H 2.995 -2.182 -1.819", "H -1.013 -0.510 -1.654", "H -2.981 2.052 1.988", "H 0.835 1.824 -0.079", "H -2.266 1.359 -1.166"], "the reactants' complex": ["O 2.075 0.561 -0.100", "Si 1.873 -0.856 -0.885", "O 2.342 -0.662 -2.426", "O 2.719 -2.087 -0.252", "O 0.275 -1.250 -0.815", "Si -1.272 -1.248 -1.164", "F -1.847 -2.725 -0.988", "F -1.506 -0.909 -2.707", "O -2.139 -0.234 -0.288", "Si -2.310 0.592 1.128", "O -3.790 1.272 1.166", "O -1.205 1.784 1.174", "O -2.153 -0.412 2.389", "F 1.395 -3.162 1.792", "F 0.145 -1.556 2.871", "O 1.223 0.855 2.373", "O 0.221 2.384 -1.022", "O 0.705 1.195 -3.541", "H 1.809 0.636 0.869", "H 1.822 0.017 -2.935", "H 2.306 -2.548 0.518", "H -4.576 0.707 1.220", "H -0.757 2.074 0.333", "H -1.296 -0.888 2.553", "H 0.805 -2.425 2.286", "H 0.914 -0.041 2.645", "H 0.396 1.317 2.124", "H 1.004 1.877 -0.698", "H 0.497 3.314 -1.036", "H -0.087 0.720 -3.837", "H 0.413 1.698 -2.748"], "saddle 1": ["O 3.058 -3.038 -1.220", "Si 2.049 -2.027 -0.424", "O 0.668 -2.871 -0.314", "O 2.706 -1.614 1.011", "O 1.821 -0.634 -1.254", "Si 0.927 0.198 -2.301", "F 1.017 -0.762 -3.624", "F 1.636 1.477 -2.959", "O -0.672 0.255 -2.122", "Si -2.021 0.757 -1.341", "O -2.718 -0.483 -0.566", "O -1.575 1.989 -0.361", "O -3.108 1.365 -2.398", "F -1.244 -1.832 1.052", "F 0.910 1.712 -0.572", "O -0.546 -0.123 2.633", "O -2.246 1.780 2.269", "O 1.669 0.794 1.667", "H 3.967 -2.746 -1.383", "H -0.084 -2.485 0.220", "H 2.435 -0.725 1.353", "H -2.164 -1.034 0.060", "H -0.566 2.045 -0.341", "H -3.655 0.748 -2.908", "H -2.061 1.965 1.314", "H 1.416 1.204 0.778", "H -1.226 0.637 2.549", "H -2.024 2.596 2.743", "H 2.129 1.478 2.177", "H -0.839 -0.879 1.963", "H 0.342 0.252 2.298"], "intermediate 1": ["O -4.266 0.108 0.080", "Si -2.743 0.690 -0.017", "O -2.033 0.075 1.335", "O -2.772 2.318 -0.036", "O -1.955 0.163 -1.335", "Si -0.609 -0.636 -1.851", "F -0.507 -1.103 -3.411", "F -1.301 -2.174 -1.500", "O 0.607 -0.944 -0.769", "Si 1.586 -0.219 0.287", "O 2.363 -1.307 1.209", "O 0.596 0.769 1.165", "O 2.811 0.627 -0.396", "F 0.146 0.850 -2.319", "F 0.613 -3.104 2.189", "O -0.526 3.250 -1.211", "O 5.496 0.456 0.427", "O -1.508 -2.644 1.177", "H -4.912 0.368 -0.592", "H -1.090 0.346 1.451", "H -1.975 2.752 -0.446", "H 1.805 -2.002 1.627", "H 0.980 1.331 1.856", "H 2.605 1.321 -1.040", "H -1.406 -2.641 0.198", "H 0.146 3.460 -0.544", "H -0.312 -2.903 1.746", "H 5.577 -0.421 0.830", "H 4.561 0.504 0.136", "H -0.212 2.421 -1.632", "H -1.766 -1.714 1.385"], "saddle 2": ["O -1.744 -0.984 -2.046", "Si -1.850 -0.348 -0.520", "O -3.063 0.763 -0.479", "O -2.277 -1.534 0.516", "O -0.404 0.242 -0.156", "Si 0.518 1.658 -0.451", "F 1.170 3.199 -0.405", "F 1.464 1.290 0.924", "O 1.577 1.036 -1.604", "Si 1.850 -0.350 -2.388", "O 0.616 -0.785 -3.369", "O 3.083 -0.169 -3.463", "O 2.249 -1.561 -1.356", "F -0.766 2.524 1.086", "F -0.685 2.247 -1.486", "O -0.608 -1.405 2.654", "O 1.791 -1.305 1.370", "O -1.284 1.165 2.952", "H -2.547 -1.280 -2.500", "H -2.861 1.594 -0.939", "H -1.745 -1.593 1.346", "H -0.272 -0.883 -2.951", "H 3.964 0.012 -3.106", "H 2.062 -1.486 -0.391", "H -1.011 0.206 2.862", "H 1.752 -0.322 1.313", "H 0.303 -1.482 2.268", "H 2.593 -1.509 1.876", "H -0.999 1.875 1.919", "H -0.627 -1.971 3.440", "H -2.246 1.157 3.083"], "intermediate 2": ["O 0.680 -2.698 -1.946", "Si 0.083 -2.123 -0.530", "O 1.455 -1.584 0.202", "O -0.570 -3.402 0.280", "O -1.011 -0.962 -0.782", "Si -1.956 -0.029 0.392", "F -1.418 -1.079 1.657", "F -2.832 0.868 1.582", "O -0.515 1.034 0.701", "Si 0.260 1.320 2.090", "O 1.276 0.051 2.376", "O -0.817 1.547 3.304", "O 1.257 2.619 1.989", "F -3.318 -1.014 0.150", "F -2.463 1.034 -0.817", "O 2.862 0.388 -1.078", "O 0.713 1.746 -1.418", "O -0.601 0.328 -3.114", "H 0.061 -3.081 -2.584", "H 1.379 -1.076 1.045", "H -1.143 -3.132 1.016", "H 2.050 0.169 2.946", "H -1.729 1.333 3.018", "H 0.859 3.502 1.978", "H 0.189 1.490 -0.561", "H 1.613 1.255 -1.338", "H 2.454 -0.413 -0.665", "H -0.911 -0.214 -2.341", "H 0.213 1.288 -2.185", "H 3.273 0.077 -1.900", "H -1.394 0.761 -3.465"], "saddle 3": ["O 0.167 -3.685 0.312", "Si 0.183 -2.148 -0.286", "O 0.495 -2.228 -1.895", "O 1.516 -1.464 0.411", "O -1.190 -1.386 -0.011", "Si -2.038 -0.038 0.645", "F -1.603 -0.476 2.247", "F -2.796 1.358 1.305", "O -0.475 0.990 0.565", "Si 0.402 1.481 1.869", "O 0.994 0.176 2.689", "O -0.523 2.438 2.813", "O 1.694 2.332 1.367", "F -3.485 -0.896 0.742", "F -2.429 0.532 -0.924", "O 2.820 0.717 -0.623", "O 0.481 1.563 -1.583", "O -0.932 -0.168 -3.036", "H -0.578 -4.252 0.067", "H 0.031 -1.549 -2.437", "H 1.425 -1.085 1.309", "H 0.291 -0.392 3.051", "H -1.474 2.385 2.603", "H 2.290 1.878 0.729", "H -0.039 1.278 -0.525", "H 1.428 1.280 -1.470", "H 2.519 -0.180 -0.342", "H 0.074 0.974 -2.274", "H -1.293 -0.037 -3.926", "H 3.712 0.615 -0.989", "H -1.668 -0.012 -2.402"], "intermediate 3": ["O -0.069 -4.104 -0.597", "Si 0.053 -2.469 -0.681", "O 0.073 -2.033 -2.268", "O 1.534 -2.141 -0.029", "O -1.113 -1.717 0.117", "Si -1.980 -0.228 0.115", "F -1.897 -0.152 1.804", "F -2.738 1.315 0.117", "O -0.294 0.755 0.158", "Si 0.738 0.978 1.459", "O 0.980 -0.480 2.185", "O 0.173 2.083 2.486", "O 2.171 1.463 0.875", "F -3.473 -0.980 0.091", "F -1.865 -0.102 -1.577", "O 2.945 -0.095 -1.228", "O 0.788 1.371 -2.079", "O -2.167 3.192 1.946", "H -0.836 -4.522 -1.017", "H -0.488 -1.258 -2.450", "H 1.501 -1.714 0.854", "H 0.188 -0.897 2.563", "H -0.697 2.543 2.303", "H 2.590 0.934 0.151", "H 0.071 1.025 -0.766", "H 1.619 0.846 -2.007", "H 2.585 -0.959 -0.920", "H 0.303 0.991 -2.828", "H -2.460 2.565 1.246", "H 3.852 -0.259 -1.527", "H -2.085 4.050 1.502"], "saddle 4": ["O -0.111 -4.040 -0.259", "Si 0.066 -2.417 -0.418", "O 0.248 -2.243 -2.027", "O 1.423 -1.899 0.367", "O -1.182 -1.633 0.227", "Si -2.459 -0.571 0.219", "F -2.034 -0.105 1.798", "F -3.070 0.978 0.058", "O -0.205 1.224 -0.405", "Si 0.726 1.570 0.898", "O 0.175 2.914 1.625", "O 2.288 1.832 0.523", "O 0.693 0.266 1.925", "F -2.627 -0.713 -1.438", "F -3.776 -1.430 0.641", "O 1.131 0.271 -2.567", "O 3.244 -0.273 -0.934", "O -2.491 3.227 1.550", "H -0.305 -4.396 0.620", "H 0.523 -1.353 -2.354", "H 1.258 -1.210 1.054", "H -0.808 3.070 1.630", "H 2.760 1.117 0.031", "H -0.216 -0.026 2.142", "H 0.233 0.934 -1.243", "H 2.767 -1.023 -0.508", "H 2.044 0.175 -2.206", "H 4.166 -0.550 -1.038", "H -2.895 3.158 2.430", "H 1.207 0.728 -3.418", "H -2.775 2.418 1.078"], "the products' complex": ["O -3.215 1.963 -0.027", "Si -1.920 1.012 0.288", "O -1.872 -0.225 -0.790", "O -2.072 0.462 1.807", "O -0.559 1.885 0.093", "Si 0.094 3.225 -0.594", "F -1.429 3.954 -0.835", "F 0.537 4.495 0.326", "O 1.994 -0.069 -0.343", "Si 1.563 -0.944 -1.666", "O 2.806 -1.105 -2.719", "O 1.249 -2.466 -1.186", "O 0.320 -0.222 -2.444", "F 1.671 2.584 -0.401", "F 0.358 3.298 -2.202", "O 1.959 -0.956 2.240", "O -1.145 -2.652 0.088", "O -0.603 -1.672 2.533", "H -2.980 2.847 -0.363", "H -1.730 -1.155 -0.467", "H 2.007 -0.658 1.299", "H 3.259 -0.307 -3.028", "H 0.393 -2.628 -0.716", "H -0.522 -0.135 -1.936", "H -1.711 -3.437 0.039", "H 1.876 0.908 -0.354", "H 0.369 -1.447 2.495", "H -0.996 -2.464 1.050", "H -0.761 -2.086 3.394", "H 2.587 -1.692 2.304", "H -1.530 -0.312 2.115"], "saddle 5": ["O -0.234 -1.301 2.497", "Si -0.327 0.224 1.923", "O -1.730 0.456 1.109", "O -0.268 1.264 3.172", "O 0.947 0.533 0.959", "Si 1.776 0.991 -0.358", "F 2.926 0.002 -0.937", "F 2.938 1.821 0.559", "O 0.589 0.135 -1.472", "Si -0.818 0.688 -2.184", "O -1.754 -0.616 -2.424", "O -1.501 1.829 -1.244", "O -0.513 1.438 -3.598", "F 1.449 2.366 -1.163", "F -2.734 -1.468 -0.219", "O 0.897 -2.260 -1.325", "O 2.030 2.701 3.073", "O -0.847 -3.018 0.462", "H -0.412 -2.030 1.853", "H -2.180 -0.326 0.656", "H 0.543 1.838 3.209", "H -2.176 -1.016 -1.603", "H -1.682 1.532 -0.321", "H -0.112 0.940 -4.326", "H 0.720 -1.035 -1.429", "H 0.711 -2.689 -2.177", "H -1.680 -2.527 0.178", "H 1.899 3.661 3.022", "H 2.393 2.450 2.199", "H 0.231 -2.631 -0.661", "H -1.082 -3.952 0.568"], "intermediate 4": ["O -0.199 -1.347 2.373", "Si -0.377 0.191 1.867", "O -1.792 0.386 1.066", "O -0.350 1.186 3.153", "O 0.867 0.618 0.905", "Si 1.736 1.039 -0.388", "F 2.882 0.024 -0.913", "F 2.855 1.924 0.503", "O 0.554 0.109 -1.526", "Si -0.879 0.627 -2.250", "O -1.793 -0.682 -2.489", "O -1.541 1.753 -1.281", "O -0.577 1.256 -3.718", "F 1.391 2.343 -1.291", "F -2.755 -1.532 -0.292", "O 0.898 -2.361 -1.476", "O 1.925 2.666 3.105", "O -0.859 -3.093 0.405", "H -0.396 -2.072 1.726", "H -2.225 -0.401 0.603", "H 0.446 1.778 3.212", "H -2.224 -1.075 -1.665", "H -1.725 1.450 -0.358", "H 0.056 1.985 -3.801", "H 0.713 -0.942 -1.515", "H 0.289 -2.725 -0.775", "H -1.684 -2.603 0.111", "H 1.796 3.627 3.115", "H 2.287 2.470 2.218", "H 1.798 -2.584 -1.189", "H -1.117 -4.014 0.565"], "held point 1": ["O -0.118 -1.082 2.324", "Si -0.350 0.402 1.706", "O -1.743 0.533 0.881", "O -0.331 1.524 2.869", "O 0.884 0.718 0.646", "Si 2.147 1.332 -0.053", "F 3.018 0.244 -0.805", "F 3.130 2.003 1.008", "O 0.421 -0.086 -2.573", "Si -1.139 0.385 -2.678", "O -2.137 -0.892 -2.488", "O -1.511 1.602 -1.647", "O -1.365 1.069 -4.154", "F 1.807 2.473 -1.096", "F -2.832 -1.499 -0.088", "O 1.095 -2.347 -1.309", "O 2.021 2.398 3.815", "O -0.825 -2.966 0.539", "H -0.317 -1.864 1.743", "H -2.226 -0.302 0.551", "H 0.534 1.855 3.232", "H -2.435 -1.151 -1.567", "H -1.617 1.351 -0.701", "H -0.941 0.648 -4.915", "H 0.641 -0.931 -2.095", "H 0.418 -2.615 -0.639", "H -1.682 -2.522 0.271", "H 1.968 3.300 4.170", "H 2.633 2.464 3.064", "H 1.898 -2.167 -0.796", "H -1.043 -3.878 0.785"]}, "run_times": ["search by a learned potential (OrbMol-v2) plus a model of solvation (31 atoms): 1,043 s on 32 vCPUs (AMD EPYC).", "convergence of saddles, with the descents to their ends, by B3LYP-D4 in C-PCM water, in PySCF, 11 runs (31 atoms): 545 to 1,851 s each on 16 vCPUs (AMD EPYC, Intel Xeon).", "relaxation of the lowest candidates by B3LYP-D4 in C-PCM water, in PySCF, 9 runs (31 atoms): 67 to 838 s each on 16 vCPUs (AMD EPYC, Intel Xeon).", "vibrations by B3LYP-D4 in C-PCM water, in PySCF, 13 runs (31 atoms): 928 to 1,894 s each on 32 vCPUs (AMD EPYC, Intel Xeon).", "def2-TZVPD single points in PySCF, in four functionals in SMD water, and in ωB97M-V also in C-PCM and a vacuum, 18 runs (31 atoms): 900 to 2,332 s each on 8 vCPUs (AMD EPYC, Intel Xeon).", "search by a learned potential (OrbMol-v2) plus a model of solvation, 4 runs (12 to 19 atoms): 83 to 333 s each on 16 vCPUs (AMD EPYC, Intel Xeon).", "relaxation of the lowest candidates by B3LYP-D4 in C-PCM water, in PySCF (19 atoms): 353 s on 8 vCPUs (Intel Xeon).", "vibrations by B3LYP-D4 in C-PCM water, in PySCF, 2 runs (12 to 19 atoms): 113 to 598 s each on 16 vCPUs (AMD EPYC, Intel Xeon).", "relaxation of the lowest candidates by B3LYP-D4 in C-PCM water, in PySCF, 7 runs (2 to 12 atoms): 12 to 435 s each on 4 vCPUs (AMD EPYC, Intel Xeon).", "vibrations by B3LYP-D4 in C-PCM water, in PySCF, 5 runs (2 to 12 atoms): 7 to 189 s each on 4 vCPUs (AMD EPYC, Intel Xeon).", "def2-TZVPD single points in PySCF, in four functionals in SMD water, and in ωB97M-V also in C-PCM and a vacuum, 6 runs (2 to 19 atoms): 11 to 899 s each on 4 vCPUs (AMD EPYC, Intel Xeon).", "search by a learned potential (OrbMol-v2) plus a model of solvation, 2 runs (2 to 9 atoms): 11 to 208 s each on 4 vCPUs (AMD EPYC)."]}